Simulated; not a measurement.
{"formula": "Sc5Ni2Bi", "space_group": "I4/mcm", "property": "magnetic ground state among collinear orders", "method": {"name": "r²SCAN", "program": "dft", "known_error": "On metals with no moment on V to Ni or in an f shell in our tests, it told rightly whether a magnet has a net moment or is an antiferromagnet in 4 of 7, gave moments to 7 of 18 that have no magnetic order, and made weak magnets' moments several times too large. Its competing phases and elements may have used any of our builds. Put on one zero, their energies agreed within 0.13 meV per atom in nine of ten, but about one magnetic run in fifty ended in another state."}, "notes": ["The moments are spins alone, and a site's is that within a sphere whose radius is about 0.4 of its atom's shortest bond.", "A label such as Sc1 counts that element's sites, in the structure's order.", "The values with spin–orbit coupling rest on a further run, with no atom moved and the spins started along c. All the others leave it out.", "The polarisation is averaged over about 0.1 eV."], "caution": "Some of these results are doubtful; see the notes after them.", "structure": {"cell": {"a": 7.211, "c": 12.736}, "sites": [["Sc", "4c", 0, 0, 0], ["Sc", "16l", 0.1583, 0.6583, 0.1285], ["Ni", "8h", 0.3697, 0.8697, 0], ["Bi", "4a", 0, 0, 0.25]], "relaxed_in": "r²SCAN", "starting_structure": "a calculated one, made by putting other elements into a structure from the Materials Project or the Crystallography Open Database and relaxing it with the learned potential PET-OMat"}, "values": {"magnetic_order": "ferromagnetic", "kind_of_order_is_decided_in_this_method": false, "net_moment_μB_per_formula_unit": 1.12, "magnetisation_T": 0.079, "site_moments_μB": {"Sc1": 0.18, "Sc2": 0.11, "Ni": -0.04}, "spin_polarisation_at_fermi_level_percent": 27, "with_spin_orbit": {"sizes_of_spin_moments_μB": {"Sc": 0.13}, "net_spin_moment_μB_per_formula_unit": 1.35}, "without_it_on_the_same_k_points": {"sizes_of_spin_moments_μB": {"Sc": 0.13}, "net_spin_moment_μB_per_formula_unit": 1.13}, "list_of_orders": [{"order": "parallel spins", "energy_meV_per_magnetic_atom": 0}, {"order": "spins opposed in all of the Sc1–Sc1 pairs at 6.37 Å", "energy_meV_per_magnetic_atom": 1.1}, {"order": "no moments", "energy_meV_per_magnetic_atom": 9.3}]}, "ground_state": {"method": "r²SCAN", "program": "dft", "energy_above_hull_meV_per_atom": 18}, "notes_on_the_results": {"notes": ["By their coarse meshes of k-points, the list's energies can be several meV off.", "The magnetic order is undecided, since the lowest states are too close to rank with confidence. One of them has opposed spins and no net moment, and the values are for another. DFT often gives a metal weak moments that the real one lacks, so this one's may not be real.", "No state is clearly lower than this one, of those found from eight collinear starts. The list's distances and energies, per Sc, are from rougher runs with fewer k-points, on the structure relaxed from parallel spins. With the two compared states relaxed and with the full k-points, the best other state lies within 0.1 meV per Sc of it. One rougher run, whose opposed spins are slight within the atomic spheres, ended 3.3 meV per Sc above parallel spins, and isn't counted among the other states."]}}